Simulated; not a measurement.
{"formula": "TaNbRhAu", "space_group": "P4mm", "property": "plasma frequency and Fermi velocity", "method": {"name": "r²SCAN", "program": "The DFT code and BoltzTraP2 26.3.1", "known_error": "In our tests on 28 metals, its plasma frequencies missed the measured ones by 13% in the median and were mostly too high, most of all in the magnets Fe and FeSn, at 1.7 and 2.6 times the measured."}, "notes": ["BoltzTraP2 interpolated the bands from 288 irreducible k-points. The sums over the Fermi surface are at 300 K, without spin–orbit coupling. The plasma frequency is Drude's, unscreened. All electrons are taken to have one mean free path λ, which isn't calculated. Correlations that make electrons heavier are left out."], "values": {"plasma_frequency_eV": 4.14, "rms_fermi_velocity_1e5_m_per_s": 3.97, "resistivity_times_mean_free_path_1e-16_ohm_m2": 12.4, "lowest_plasma_frequency_eV": 2.89, "highest_plasma_frequency_eV": 4.64, "resistivity_times_mean_free_path_along_best_axis_1e-16_ohm_m2": 10.0, "resistivity_times_mean_free_path_along_worst_axis_1e-16_ohm_m2": 23.6}, "structure": {"cell": {"a": 3.293, "c": 6.21}, "sites": [["Ta", "1a", 0, 0, 0], ["Nb", "1b", 0.5, 0.5, 0.2874], ["Rh", "1b", 0.5, 0.5, 0.7981], ["Au", "1a", 0, 0, 0.5301]], "relaxed_in": "r²SCAN", "starting_structure": "a calculated one from the Alexandria database"}, "ground_state": {"method": "r²SCAN", "program": "dft", "energy_above_hull_meV_per_atom": 51, "magnetic_order": "none"}, "notes_on_the_results": {"notes": ["The plasma frequency is 4.64 eV in the ab plane and 2.89 along c, with a root mean square of 4.14. On their own k-mesh, these sums have 0.70 states per eV and atom at the Fermi level.", "The resistivity times λ is 10.0 × 10⁻¹⁶ Ω m² in the ab plane and 23.6 along c, with a harmonic mean of 12.4."]}, "run_times": {"this_property": ["r²SCAN single point with band energies, 3 runs (4 atoms, 648 k-points): from 12 s (bands at 288 k-points) to 15 s (bands at 320 k-points) on 4 vCPUs (AMD EPYC), summing to 40 s.", "BoltzTraP2, band interpolation and Boltzmann transport, 2 runs (4 atoms, 3 bands): 3 s (288 irreducible k-points) and 5 s (108 irreducible k-points) on 4 vCPUs (AMD EPYC).", "Together these used 3.2 vCPU-minutes."]}}